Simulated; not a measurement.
{"formula": "Co3In2O8", "space_group": "C2/m", "property": "surface energy and work function", "of": {"face": "(3 1 -1)", "termination": "2 O, with Co at 0.31 Å beneath it as cut"}, "method": {"name": "r²SCAN on a slab", "program": "dft", "known_error": "In our r²SCAN tests on four faces of Fe and Ni, work functions were 0.25 to 1.0 eV too low, and Fe's mean surface energy matched measurement; other magnets' are untested."}, "notes": ["The slab was started in the crystal's magnetic order, and no other was tried at the face.", "The surface stress is rough: in our test on one face of a metal, it went from 0.8 to 1.9 N/m with the mesh and the thickness.", "The moments are sizes, for each element's outermost atoms, however deep those lie. Each is within a sphere whose radius is about 0.4 of its atom's shortest bond, so a change in that bond at the face changes the value by that alone.", "The cut breaks 8.3 Co–O (1.89 to 1.92 Å) and 8.3 In–O (2.10 to 2.25 Å) bonds per nm², for the two new faces together.", "The slab's atoms weren't shaken in DFT, so any distortion that orders the orbitals at the face may have been missed. In our tests with a U on six faces whose ions have a choice of orbitals, shaking lowered two surface energies, by 12 and 23%.", "The slab is bare and stoichiometric. A learned potential (PET-OMat) chose its cut and starting positions, from which r²SCAN relaxed it. A reconstruction may have been missed, and no other thickness was tried.", "The remaining notes are on the crystal's structure and ground state.", "Without a U, r²SCAN can turn an insulating oxide or halide with moments into a metal.", "r²SCAN can give a metal moments that are too large, or that the real one lacks, and can choose the wrong order."], "caution": "Some of these results are doubtful; see the notes after them.", "structure": {"cell": {"a": 10.376, "b": 5.724, "c": 4.832, "beta": 109.84}, "sites": [["Co", "2a", 0, 0, 0], ["Co", "4h", 0, 0.2545, 0.5], ["In", "4i", 0.2783, 0, 0.8358], ["O", "4i", 0.1001, 0, 0.4108], ["O", "4i", 0.396, 0, 0.5574], ["O", "8j", 0.1111, 0.2219, 0.8965]], "relaxed_in": "r²SCAN", "starting_structure": "a calculated one from the Alexandria database", "slab": {"atoms": 52, "thickness_A": 11.2, "surface_cell": {"a": 6.44, "b": 7.49, "gamma": 88.2}}}, "values": {"surface_energy_J_per_m2": 1.22, "work_function_eV": 5.9, "tensile_surface_stress_averaged_over_directions_N_per_m": 2.3, "outer_atoms_move_out_from_slab_middle_A": {"O": 0.02}, "moment_within_spheres_of_topmost_atoms_μB": {"Co": 1.87}, "their_moment_within_spheres_in_the_crystal_μB": {"Co": 0.32}}, "ground_state": {"method": "r²SCAN", "program": "dft", "energy_above_hull_meV_per_atom": 7, "magnetic_order": "ferromagnetic", "kind_of_order_is_decided_in_this_method": false}, "notes_on_the_results": {"notes": ["In r²SCAN+U (U = 2.3 eV on Co) the crystal is a metal. Here it's relaxed and cut without the U, which our slabs keep only for closed shells, or for magnets with a clear gap. The slab's d or f electrons may still have settled in other orbitals than the crystal's, which isn't checked directly.", "The remaining notes are on the crystal's structure and ground state.", "The magnetic order is undecided, since the lowest states are too close to rank with confidence."]}, "run_times": {"this_property": ["The learned potential PET-OMat, first guess at the structure, which DFT may not use (13 atoms): 15 s on 4 vCPUs (AMD EPYC).", "The learned potential PET-OMat, screening and relaxations of candidate slabs, 4 runs: from 61 s (at most 96 atoms, 1 face) to 4.0 min (at most 96 atoms, 15 faces) on 16 vCPUs (Intel Xeon), summing to 7.3 min.", "r²SCAN relaxation in a fixed cell, 3 runs (spin-polarised, cell with vacuum): from 86 s (39 atoms, 56 k-points, 5 steps) to 3.4 min (52 atoms, 30 k-points, 8 steps) on 16 vCPUs, summing to 8.0 min.", "r²SCAN single point, 5 runs (spin-polarised): from 83 s (13 atoms, 1,728 k-points) to 4.8 min (52 atoms, 72 k-points, cell with vacuum) on 16 vCPUs (AMD EPYC), summing to 13 min.", "r²SCAN single point (13 atoms, 1,680 k-points, spin-polarised): 4.2 min on 4 vCPUs (Intel Xeon 6975P-C).", "Together these used 7.9 vCPU-hours.", "These runs were for 3 cuts of its faces together."]}}